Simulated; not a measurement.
{"formula": "Ta3Co", "space_group": "Pm-3n", "property": "optical response and colour of a metal", "method": {"name": "r²SCAN", "program": "dft", "known_error": "In our tests on 21 metals, its reflectance near 633 nm missed the measured one by 4 percentage points in the median, but by 19 to 28 in copper, TiN and AuAl₂, and in an earlier test by 38 in VN."}, "notes": ["The spectrum is that of independent particles, without local fields or spin–orbit coupling. The free electrons' damping isn't calculated, but taken as 0.1 eV. The transitions between bands are smeared by 0.1 eV, and their lifetimes, which would smooth peaks and dips, are left out.", "A reflectance is a flat surface's at normal incidence, and the colour is that of its mirror reflection in daylight. They and ε are means over polarisations. The film is free-standing and has that mean ε, and the sunlight is AM1.5G. The sphere is far smaller than the wavelength, and a value for a range is a mean over photon energy.", "These are the figures of the magnetic order that is given, and can change much with that order. The plasma energy and colour can be far off if the moments are false. Its magnetic order, with its orbitals, has less symmetry than the structure, and so adds to any difference between polarisations. Domains, or warmth, would average that part out.", "The lowest plasmon is taken as the first energy at which ε₁ rises through zero with an ε₂ under 2, or under 5 if that zero is sharp. The strongest peak of energy loss can lie far higher. Over 8 eV ε₁ often grazes zero, so the plasmon can be many eV wide, and another zero could have counted. Its energy hasn't been tested against measurement.", "The remaining notes are on the crystal's structure and ground state.", "r²SCAN puts the magnetic metals Cr, Fe and Co too low in energy beside many of their compounds, so one that has been made can seem unstable, most of all where that element is among its competing phases.", "r²SCAN can give a metal moments that are too large, or that the real one lacks, and can choose the wrong order."], "caution": "The crystal's structure or ground state is in some doubt; see the notes after the results.", "structure": {"cell": {"a": 5.057}, "sites": [["Ta", "6c", 0.25, 0, 0.5], ["Co", "2a", 0, 0, 0]], "relaxed_in": "r²SCAN", "starting_structure": "a calculated one from the Alexandria database"}, "values": {"unscreened_plasma_energy_of_free_electrons_eV": 3.07, "polarisation_of_plasmon_and_onset": "in the direction in which the crystal conducts best", "lowest_plasmon_eV": 21.3, "interband_onset_eV": null, "reflectance_percent": {"450 nm": 68, "550 nm": 68, "633 nm": 67, "650 nm": 67}, "permittivity_at_633_nm": {"ε1": -6.3, "ε2": 42}, "interband_ε2": {"0.5 eV": 84, "0.75 eV": 74, "1 eV": 66, "1.25 eV": 61, "1.5 eV": 52, "2 eV": 41, "3 eV": 16, "5 eV": 8.4}, "plasmonic_quality_−ε1/ε2_at_633_nm": 0.15, "colour_CIELAB": {"L*": 86, "a*": 0, "b*": -1, "C*": 1}, "sunlight_absorbed_by_an_opaque_piece_percent": 32, "daylight_through_a_10_nm_film_percent": 10, "width_of_hyperbolic_range_eV": null, "absorption_of_a_small_sphere_in_water_um2_per_um3": {"400 to 700 nm": 8.9, "700 to 1350 nm": 2.5}, "mean_interband_ε2_from_800_to_2500_nm": 66}, "ground_state": {"method": "r²SCAN", "program": "dft", "energy_above_hull_meV_per_atom": 95, "magnetic_order": "antiferromagnetic"}, "notes_on_the_results": {"notes": ["The free electrons' plasma energy is 3.07 eV (3.2 at 45° from b, 3.2 along a and 2.8 at 45° from c). The plasmon is given for light polarised in the direction in which the crystal conducts best. That polarisation's ε₁ first rises through zero at 0.34 eV, but with an ε₂ of 132 that is too damped to count as a plasmon. The lowest zero that is sharp, or has little loss, is the plasmon at 21.30 eV.", "Up to 8 eV, the mean ε₂ of the transitions between bands has a local peak of 11 at 5.6 eV. For light polarised in the direction in which the crystal conducts best, the ε₂ of the transitions between bands is already over 1 at 0.3 eV, the lowest energy that is looked at, so no onset is given. A clear window, in which it stays under 1 just above the plasmon, is looked for only where the plasmon lies under 5 eV.", "The absorption of a small sphere of it in water has no strong, clear peak between 0.5 and 5 eV, but rises to 53 μm² per μm³ by 5 eV. The sphere's plasmon needs ε₁ near −3.5 and a small ε₂.", "From 1.50 eV to 1.71 eV, ε₁ is negative for one polarisation and positive for another. But to count as hyperbolic it has to be larger in size than ε₂ in both, and no such range is 0.05 eV wide. Within that stretch it comes nearest at 1.62 eV, where ε is −2.5 + 50i at 45° from c and 2.4 + 49i at 45° from b.", "The order of its spins splits polarisations that the structure makes alike, so its contrast between polarisations and any hyperbolic range may owe something to that order, and aren't given as values.", "The remaining notes are on the crystal's structure and ground state.", "Learned potentials relaxed some other structures of this formula and put them higher, and DFT didn't calculate them, so one may still be lower.", "In its magnetic order, a distortion strains the crystal by up to 0.3%, which is averaged out in the structure that is given."]}, "run_times": {"this_property": ["r²SCAN single point with independent-particle optics (16 atoms, 432 k-points, 272 bands, k·p interpolation between the k-points, spin-polarised): 3.0 min on 16 vCPUs (AMD EPYC)."]}}